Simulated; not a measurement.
{"conductor": "IrAl (CsCl type)", "grain_boundary": "asymmetric 50.1° boundary (2 -3 0)/(-2 8 -7) (Σ39)", "series": ["Asymmetric high-angle grain boundaries in IrAl (CsCl type)", "The asymmetric 50.1° boundary (2 -3 0)/(-2 8 -7) (Σ39) in cubic conductors"], "method_of_the_energies": "Plane-wave PAW DFT in our DFT code, at 0 K, without vibrations or spin–orbit coupling. The periodic cell has 242 atoms, and two boundaries about 17 Å apart, which an inversion makes alike. r²SCAN relaxed its atoms (to 0.015 eV/Å, on a coarser mesh, and without the program's test for saddles) and its third vector. The energies are single points on a mesh of 22 k-points in the whole zone, in a single layer along the normal, with a Gaussian smearing of 0.15 eV extrapolated to none, and with the search for lower electronic states on. Those in PBEsol and RPBE are on r²SCAN's structures, scaled evenly to each method's own bulk volume. The plane waves fade out smoothly around 570 eV in r²SCAN, 450 eV in PBEsol and 450 eV in RPBE. The boundary's energy is the excess over the perfect crystal, on the same k-points in the plane, so that much of their error cancels.", "method_of_the_resistance": "Landauer transmission at zero bias between two semi-infinite perfect crystals, from plane-wave PAW DFT in our DFT code, in r²SCAN, PBEsol, LAK (the meta-GGA of Lebeda, Aschebrock and Kümmel) and PBEsol+SOC (with spin–orbit coupling), all on one structure. The junction's potential comes from a slab of 339 atoms, with about 15 Å or more of each crystal, k-points that span 38 Å or more, a Gaussian smearing of 0.1 eV and no search for lower electronic states. Each crystal's potential comes from a bulk run of its own. The plane waves fade out smoothly around 570 eV in r²SCAN, 330 eV in PBEsol, 570 eV in LAK and 330 eV in PBEsol+SOC. The conductance per area, G, is averaged over the electrons' energies at 300 K, with the atoms at rest, and is summed over 62 inequivalent k-points in r²SCAN, on a fixed mesh of 12×10. With G₁ and G₂ the perfect crystals' ballistic conductances, the specific resistance is 1/G − (1/G₁ + 1/G₂)/2, a formula that takes the arriving electrons' directions to be randomised. 1 fΩ m² is 10⁻¹⁵ Ω m². The junction is one boundary of the periodic cell, cut midway to the next on each side, and not relaxed again. The program's second, refined self-consistent run was left out.", "structure_found_by": "Learned potentials only proposed the structures. 4 independent searches, and one more from their best, made 15,925 trials on the learned NEP89 and PET-MAD-XS, many with annealing, that varied the grains' slide and the boundary's number of atoms, and exchanged unlike atoms, at the crystal's own composition. The learned PET-MAD ranked the best, and another learned potential annealed the lowest again. r²SCAN relaxed 13 candidates, and this is the lowest that ended soundly, as the relaxation's mesh ranked them. No larger repeat was tried, and the search kept the boundary to a layer about 10 Å thick.", "tests": "These tests began from our usual meshes, which have a single layer of k-points along the normal. We tested one randomly drawn high-angle boundary in each of nine conductors, in r²SCAN. Grains about 1.7 times as thick changed the energy by at most 3%. Outside MoSi2, they changed the resistance by 4% in Cu and by under 2% in the rest. In six, 18 Å of each crystal in place of 11, and a finer sum over k-points, each changed the resistance by under 1%. MoSi2's changed by 7% with a longer slab and by 2% with a finer sum. Searches twice as long, from other seeds, changed the energy by at most 1.9% for eight boundaries in elemental metals and eight in compounds, but two of their resistances by 5 and 9%. For one boundary each in CoAl, RhAl, IrAl, NiSi and NiSi2, 22 Å of each crystal in place of 15 changed the resistance by at most 0.4%, though a crystal's potential had strayed by up to 0.5 eV. On 15 ordered grain boundaries in 11 conductors, 25 Å of each crystal in the slab changed the resistance by at most 0.5%. As a second code, SIESTA with TBtrans repeated 21 of our smaller general boundaries and faults in PBEsol, on the same structures and by the same formula. Of those, 9 had guests, and all were drawn at random. Our DFT code's whole resistance differed from SIESTA's by a median 0.9%, and by at most 19%.", "lab_check": "We found no usable measurement of the resistance of a boundary or fault in such a compound. On elemental metals' clean boundaries this method missed its lab check, as in earlier studies, since real polycrystals resisted up to several times as much. These energies haven't been compared with measurements.", "geometry": {"chosen": "At random, from the boundaries with unlike planes on the two sides that fit a small periodic cell, are turned by over 15° and lie over 10° from a symmetric one, leaving out those near Σ3 to Σ11. It stands for a general boundary, but isn't a draw from a real film's.", "lower grain": {"plane": "(2 -3 0)", "along_x": "[0 0 -1]"}, "upper grain": {"plane": "(-2 8 -7)", "along_x": "[-1 -2 -2]"}, "disorientation_deg": 50.1, "that_smallest_equivalent_rotation's_axis_from_the_boundary's_normal_deg": 90, "sigma": 39, "largest_strain_of_either_grain_in_the_plane_percent": 0.0, "r²SCAN_lattice_constants_A": [2.994, 2.994, 2.994]}, "doubts": ["Some of these results are doubtful; see the notes after them."], "energy_J_m2": {"r²SCAN": 1.63, "PBEsol": 1.59, "RPBE": 1.38}, "resistance": {"r²SCAN": {"specific_resistance_fOhm_m2": 8.74, "conductance_per_fOhm_m2": 0.08372, "perfect_crystal's_ballistic_conductance_per_fOhm_m2": {"lower grain": 0.312, "upper grain": 0.313}, "percent_of_channels_reflected": {"lower grain": 73.1, "upper grain": 73.2}, "percent_that_must_reflect_for_want_of_a_channel_at_the_same_wavevector_of_this_cell": {"lower grain": 13.0, "upper grain": 14.0}, "change_in_the_resistance_on_every_other_k_point_percent": 4.6}, "PBEsol": {"specific_resistance_fOhm_m2": 8.11, "conductance_per_fOhm_m2": 0.08927, "perfect_crystal's_ballistic_conductance_per_fOhm_m2": {"lower grain": 0.323, "upper grain": 0.324}, "percent_of_channels_reflected": {"lower grain": 72.3, "upper grain": 72.5}, "percent_that_must_reflect_for_want_of_a_channel_at_the_same_wavevector_of_this_cell": {"lower grain": 13.0, "upper grain": 13.0}, "change_in_the_resistance_on_every_other_k_point_percent": 1.3}, "LAK": {"specific_resistance_fOhm_m2": 10.6, "conductance_per_fOhm_m2": 0.07049, "perfect_crystal's_ballistic_conductance_per_fOhm_m2": {"lower grain": 0.284, "upper grain": 0.281}, "percent_of_channels_reflected": {"lower grain": 75.2, "upper grain": 74.9}, "percent_that_must_reflect_for_want_of_a_channel_at_the_same_wavevector_of_this_cell": {"lower grain": 15.0, "upper grain": 14.0}, "change_in_the_resistance_on_every_other_k_point_percent": 13.4}, "PBEsol+SOC": {"specific_resistance_fOhm_m2": 9.25, "conductance_per_fOhm_m2": 0.07996, "perfect_crystal's_ballistic_conductance_per_fOhm_m2": {"lower grain": 0.305, "upper grain": 0.308}, "percent_of_channels_reflected": {"lower grain": 73.8, "upper grain": 74.1}, "percent_that_must_reflect_for_want_of_a_channel_at_the_same_wavevector_of_this_cell": {"lower grain": 11.0, "upper grain": 12.0}, "change_in_the_resistance_on_every_other_k_point_percent": 3.0}}, "its_range_across_methods_as_percent_of_their_mean": 27.6, "resistivity_that_one_such_boundary_across_a_line_every_10_nm_would_add_uOhm_cm": {"r²SCAN": 87.4, "PBEsol": 81.1, "LAK": 106, "PBEsol+SOC": 92.5}, "resistance_over_that_of_a_wall_that_scatters_every_electron_at_random": {"r²SCAN": 2.7, "PBEsol": 2.6, "LAK": 3.0, "PBEsol+SOC": 2.8}, "copper_by_the_same_methods": {"of": "the same boundary", "specific_resistance_fOhm_m2": {"r²SCAN": 0.241, "PBEsol": 0.239, "LAK": 0.248}, "this_one's_over_that": {"r²SCAN": 36, "PBEsol": 34, "LAK": 43}}, "another_form_of_this_boundary": {"about": "In r²SCAN, the highest form on which one of the searches ended, as the relaxation's mesh ranked them.", "energy_J_m2": 1.64, "specific_resistance_fOhm_m2": 9.03}, "the_boundary": {"about": "In r²SCAN, against the perfect crystal with as many atoms. An atom is disturbed if its dozen or so nearest neighbours lie, as a root mean square, over 0.26 Å from their places on either side, where one of the wrong element counts as missing.", "repeat's_area_A2": 96.9, "excess_volume_A3_per_A2": 0.48, "disturbed_atoms_per_nm2": 37.1, "thickness_of_their_layer_A": 5.4, "change_in_pairs_within_2.79_A_per_nm2": {"Al–Al": 7.2, "Al–Ir": -35.1, "Ir–Ir": 4.1}, "shortest_distances_A": {"Al–Al": {"here": 2.45, "in_the_bulk": 2.99}, "Al–Ir": {"here": 2.34, "in_the_bulk": 2.59}, "Ir–Ir": {"here": 2.67, "in_the_bulk": 2.99}}, "roomiest_hole's_distance_to_its_atoms_A": {"here": 2.14, "in_the_bulk": 1.67}}, "structure": {"repeat_in_the_plane_A": [[8.9808, 0.0, 0.0], [-2.9936, 10.7936, 0.0]], "lower_crystal": {"fills_the_heights_below_A": -0.208, "vectors_A": [[-2.9936, 0.0, 0.0], [0.0, -10.7936, 0.0], [0.0, -4.1514, 0.8303]], "atoms_A": [["Ir", 0.0, 8.718, 0.415], ["Al", -1.497, 10.794, 0.0]]}, "atoms_between_A": [["Al", 1.495, 0.0, 0.0], ["Al", 4.49, 0.0, 0.0], ["Al", 7.486, 0.0, 0.0], ["Ir", 5.986, 8.712, 0.412], ["Ir", 2.991, 8.714, 0.414], ["Ir", -0.001, 8.713, 0.417], ["Al", 1.493, 6.635, 0.827], ["Al", -1.497, 6.636, 0.826], ["Al", 4.489, 6.636, 0.829], ["Ir", 2.994, 4.56, 1.248], ["Ir", 5.988, 4.562, 1.248], ["Ir", 0.002, 4.566, 1.25], ["Al", 1.502, 2.49, 1.668], ["Al", 4.493, 2.492, 1.669], ["Al", 7.487, 2.491, 1.672], ["Ir", 5.987, 0.415, 2.05], ["Ir", 0.003, 0.414, 2.056], ["Ir", 2.999, 0.411, 2.056], ["Al", 4.489, 9.124, 2.495], ["Al", 1.49, 9.122, 2.498], ["Al", -1.496, 9.122, 2.499], ["Ir", 2.984, 7.036, 2.884], ["Ir", 5.987, 7.04, 2.886], ["Ir", -0.004, 7.045, 2.9], ["Al", 7.491, 4.971, 3.357], ["Al", 4.485, 4.968, 3.357], ["Al", 1.503, 4.969, 3.362], ["Ir", 0.014, 2.894, 3.725], ["Ir", 5.99, 2.893, 3.729], ["Ir", 3.003, 2.889, 3.741], ["Al", 1.529, 0.805, 4.133], ["Al", 7.473, 0.8, 4.139], ["Al", 4.491, 0.807, 4.151], ["Ir", 2.977, 9.533, 4.51], ["Ir", 5.995, 9.534, 4.522], ["Ir", -0.005, 9.534, 4.565], ["Al", 4.473, 7.444, 4.94], ["Al", 1.455, 7.452, 4.999], ["Al", -1.498, 7.452, 5.01], ["Ir", 5.985, 5.375, 5.378], ["Ir", 0.012, 5.387, 5.401], ["Ir", 2.994, 5.376, 5.41], ["Al", 7.507, 3.315, 5.823], ["Al", 1.544, 3.328, 5.882], ["Al", 4.488, 3.31, 5.893], ["Ir", 0.043, 1.197, 6.119], ["Ir", 5.98, 1.194, 6.168], ["Ir", 3.011, 1.204, 6.218], ["Al", 4.492, 9.923, 6.689], ["Al", -1.507, 9.893, 6.735], ["Al", 1.465, 9.942, 6.743], ["Ir", 2.953, 7.866, 6.915], ["Ir", 5.909, 7.858, 6.958], ["Ir", -0.042, 7.798, 7.122], ["Al", -1.512, 5.785, 7.569], ["Al", 4.524, 5.766, 7.653], ["Al", 1.51, 5.8, 7.742], ["Ir", 6.051, 3.726, 7.831], ["Ir", 0.041, 3.756, 7.851], ["Ir", 3.032, 3.72, 7.995], ["Al", 7.612, 1.644, 8.069], ["Al", 1.509, 1.535, 8.229], ["Al", 4.516, 1.603, 8.439], ["Ir", 3.07, 10.401, 8.684], ["Ir", 5.98, 10.343, 8.747], ["Ir", -0.052, 10.3, 8.828], ["Al", 1.619, 8.335, 9.026], ["Al", -1.901, 8.101, 9.113], ["Ir", 4.291, 7.644, 9.216], ["Al", 7.584, 4.226, 10.099], ["Ir", 0.092, 2.157, 10.136], ["Al", 6.531, 1.411, 10.251], ["Al", 2.664, 2.72, 10.291], ["Ir", 5.093, 3.469, 10.382], ["Ir", 1.194, 4.819, 10.468], ["Al", 3.676, 5.621, 10.487], ["Ir", 6.274, 6.32, 10.848], ["Al", -0.211, 6.89, 10.972], ["Ir", 2.214, 7.605, 11.244], ["Al", 0.772, 9.788, 11.251], ["Ir", -1.699, 9.093, 11.376], ["Al", 4.756, 8.412, 11.381], ["Al", 8.658, 0.239, 11.652], ["Ir", 3.167, 10.356, 11.806], ["Ir", 2.165, 0.963, 11.991], ["Al", 4.62, 1.647, 12.088], ["Ir", 7.152, 2.401, 12.365], ["Al", 0.688, 3.074, 12.372], ["Ir", 3.185, 3.775, 12.555], ["Al", 5.691, 4.491, 12.593], ["Ir", -0.792, 5.119, 12.779], ["Al", 1.694, 5.799, 12.858], ["Ir", 4.212, 6.509, 13.117], ["Al", 6.712, 7.239, 13.131], ["Ir", 0.203, 7.91, 13.349], ["Al", 2.69, 8.576, 13.515], ["Ir", 5.221, 9.298, 13.676], ["Al", -1.288, 9.972, 13.749], ["Ir", 1.173, 10.66, 13.928], ["Al", 6.67, 0.568, 14.043], ["Ir", 0.175, 1.261, 14.202], ["Al", 2.672, 1.943, 14.278], ["Ir", 5.167, 2.656, 14.481], ["Al", 7.679, 3.352, 14.618], ["Ir", 1.19, 4.034, 14.739], ["Al", 3.69, 4.723, 14.866], ["Ir", 6.197, 5.413, 15.013], ["Al", -0.304, 6.11, 15.096], ["Ir", 2.183, 6.787, 15.3], ["Al", 4.691, 7.484, 15.412], ["Ir", -1.798, 8.175, 15.565], ["Al", 0.685, 8.865, 15.686], ["Ir", 3.188, 9.56, 15.854], ["Al", 5.684, 10.257, 15.988], ["Ir", 2.178, 0.153, 16.119], ["Al", 4.669, 0.844, 16.23], ["Ir", 7.165, 1.534, 16.41], ["Al", 0.682, 2.227, 16.523], ["Ir", 3.172, 2.923, 16.668], ["Al", 5.675, 3.615, 16.803], ["Ir", -0.806, 4.307, 16.951], ["Al", 1.677, 4.991, 17.089], ["Ir", 4.176, 5.685, 17.22]], "upper_crystal": {"fills_the_heights_above_A": 17.29, "vectors_A": [[-8.9808, 0.0, 0.0], [2.9936, -10.7936, 0.0], [-3.9915, 1.3838, 0.2768]], "atoms_A": [["Ir", 4.176, 5.685, 17.22], ["Al", 1.681, 4.993, 17.082]]}}, "notes_on_the_results": {"doubts": ["In r²SCAN, PBEsol, LAK and PBEsol+SOC: a crystal's potential in the slab strays from its bulk's by over 0.15 eV somewhere, so the slab may be too short.", "In LAK: the sum over k-points may be over 5% off."]}, "run_times": ["r²SCAN relaxation of the bulk, in our DFT code (2 atoms): 7 s on 16 vCPUs (AMD EPYC).", "search for the boundary's low forms, on the learned potentials NEP89, PET-MAD-XS and PET-MAD, 5 runs: 5,452 to 5,532 s each on 32 vCPUs (AMD EPYC).", "anneals by molecular dynamics, and relaxations with a learned potential, and not DFT, 3 runs (228 to 242 atoms): 576 to 722 s each on one shared H100.", "r²SCAN relaxation of a form of the boundary, in our DFT code, 13 runs (218 to 242 atoms): 14 to 32 s each on one H100.", "r²SCAN single points of the grains' perfect crystals, in our DFT code, 2 runs (2 atoms): 10 to 21 s each on one H100.", "r²SCAN single point of the bicrystal, in our DFT code, 2 runs (228 to 242 atoms): 95 to 130 s each on one H100.", "PBEsol relaxation of the bulk, in our DFT code (2 atoms): 7 s on one H200.", "PBEsol single point of the bicrystal, in our DFT code (242 atoms): 56 s on one H100.", "PBEsol single points of the grains' perfect crystals, in our DFT code (2 atoms): 12 s on one H100.", "RPBE relaxation of the bulk, in our DFT code (2 atoms): 13 s on one H200.", "RPBE single point of the bicrystal, in our DFT code (242 atoms): 62 s on one H100.", "RPBE single points of the grains' perfect crystals, in our DFT code (2 atoms): 13 s on one H100.", "r²SCAN transmission in our DFT code, 2 runs (332 to 339 atoms): 253 to 269 s each on one H100.", "PBEsol transmission in our DFT code (339 atoms): 146 s on one H100.", "LAK transmission in our DFT code (339 atoms): 243 s on one H100.", "PBEsol+SOC transmission in our DFT code (339 atoms): 1,096 s on one H100."]}